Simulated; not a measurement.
{"formula": "FePtSe4", "space_group": "C2/m", "property": "plasma frequency and Fermi velocity", "method": {"name": "r²SCAN+rVV10", "program": "The DFT code and BoltzTraP2 26.3.1", "known_error": "In our tests on 28 metals, its plasma frequencies missed the measured ones by 13% in the median and were mostly too high, most of all in the magnets Fe and FeSn, at 1.7 and 2.6 times the measured."}, "notes": ["BoltzTraP2 interpolated the bands from 1238 irreducible k-points. The sums over the Fermi surface are at 300 K, without spin–orbit coupling, averaged over magnetic domains. The plasma frequency is Drude's, unscreened. All electrons are taken to have one mean free path λ, which isn't calculated. Correlations that make electrons heavier are left out.", "These are the figures of the magnetic order that is given, and can change much with that order.", "The remaining notes are on the crystal's structure and ground state.", "Without a U, r²SCAN+rVV10 can turn an insulating sulfide or selenide with moments into a metal, as r²SCAN did GaV₄S₈ in our tests, though most such metals had no gap in HSE06 either.", "r²SCAN+rVV10 can give a metal moments that are too large, or that the real one lacks, and can choose the wrong order."], "caution": "The crystal's structure or ground state is in some doubt; see the notes after the results.", "structure": {"cell": {"a": 12.33, "b": 3.633, "c": 6.314, "beta": 121.08}, "sites": [["Fe", "2a", 0, 0, 0], ["Pt", "2d", 0, 0.5, 0.5], ["Se", "4i", 0.1242, 0, 0.7999], ["Se", "4i", 0.3779, 0, 0.7188]], "relaxed_in": "r²SCAN+rVV10", "starting_structure": "a calculated one from the Alexandria database"}, "values": {"plasma_frequency_eV": 2.25, "rms_fermi_velocity_1e5_m_per_s": 3.44, "resistivity_times_mean_free_path_1e-16_ohm_m2": 36.4, "lowest_plasma_frequency_eV": 1.76, "highest_plasma_frequency_eV": 2.78, "resistivity_times_mean_free_path_along_best_axis_1e-16_ohm_m2": 23.3, "resistivity_times_mean_free_path_along_worst_axis_1e-16_ohm_m2": 56.0}, "ground_state": {"method": "r²SCAN+rVV10", "program": "dft", "energy_above_hull_meV_per_atom": 68, "magnetic_order": "antiferromagnetic"}, "notes_on_the_results": {"notes": ["The plasma frequency is 2.78 eV along b, 2.07 along [10−1] and 1.76 at 21° from the normal to the ab plane, with a root mean square of 2.25. On their own k-mesh, these sums have 0.33 states per eV and atom at the Fermi level.", "The resistivity times λ is 23.3 × 10⁻¹⁶ Ω m² along b, 46.3 at 10° from a and 56.0 at 10° from the normal to the ab plane, with a harmonic mean of 36.4.", "The remaining notes are on the crystal's structure and ground state.", "Against the structure on which the magnetic orders were first compared, the lowest one's relaxation strains the crystal by up to 1.6%."]}, "run_times": {"this_property": ["r²SCAN+rVV10 single point with band energies, 6 runs (12 atoms, 384 k-points, spin-polarised): from 70 s (bands at 182 k-points) to 3.3 min (bands at 320 k-points) on 16 vCPUs, summing to 12 min.", "BoltzTraP2, band interpolation and Boltzmann transport, 3 runs (12 atoms, 12 bands): from 3 s (182 irreducible k-points) to 8 s (1,238 irreducible k-points) on 4 vCPUs (Intel Xeon), summing to 15 s.", "Together these used 3.3 vCPU-hours."]}}